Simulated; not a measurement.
{"step": "CH2CH2OH* → CHCH2OH* + H*", "face": "Ru(0001)", "about": "Part of a network of reactions for the thermal atomic layer deposition of Ru on itself. The slab was cut from the crystal at rev-vdW-DF2's lattice (a = 2.711, c = 4.276 Å), and is 6.4 Å thick, with its lowest 50% of atoms held. In rev-vdW-DF2's tests of this slab with Cl, CO and an adatom, a finer k-mesh than the energies' moved an energy of adsorption by up to 0.01 eV (0.5%), a wider cell (where the site was the same) by 0.01 eV (0.6%), and more held layers by 0.07 eV (3.3%), where the percentages are of those energies' mean size.", "method": "Plane-wave PAW DFT in our DFT code. rev-vdW-DF2 made the structures and vibrations, from starts that learned potentials proposed, and r²SCAN+rVV10, optB88-vdW and RPBE are single points on those structures. optB88-vdW is close kin to rev-vdW-DF2, so their agreement shows little, and RPBE has no dispersion, so it binds large fragments too weakly. A star marks what is adsorbed. Each fragment is alone in its cell on a clean face, where a film that grows is crowded and rough. Energies are electronic, with no zero-point energy unless they say so. The slab is Ru64, with its lowest 32 atoms held, in a cell of 1.02 nm² by 25 Å, with a dipole correction. Its k-mesh is 2×2 shifted for structures and 3×3 shifted for energies, which are extrapolated from a Gaussian smearing of 0.2 eV. Each energy had a search for lower electronic states. rev-vdW-DF2's also tested for a magnet, and the other methods have spin only where it found one. Wavenumbers are with the slab held still, so by the reduced mass the stretch of a bond to one of its atoms is too low, by up to about half where that atom is much the lighter. Reactants and products are each at their lowest found, and apart, from runs that aren't among those timed here. Atoms count as bonded within 1.22 times the sum of their covalent radii plus 0.1 Å, and hollows of different stacking aren't told apart.", "search": "The learned potential PET-MAD began 18 scans and 40 guesses with the bonds half made, and refined the lowest, which it also tried at 24 other places. Another learned potential climbed from 32 copies of the lowest tops. DFT tried 2 of the lowest paths, and a lower one may exist. Moves between sites and conformers are taken to be faster than the step. One calculator jumped between all these structures, which is the likely cause of any warning on its trajectory's energy.", "known_errors": ["Against 15 barriers of small molecules on Ru, Rh, Ir and NiAl, derived from measurements (three are those of functionals that match molecular beams, one of them RPBE), the mean absolute error was 0.41 eV (46% of the mean size) in rev-vdW-DF2, 0.50 (55%) in r²SCAN+rVV10, 0.35 (39%) in optB88-vdW and 0.16 (18%) in RPBE. On average rev-vdW-DF2 put the 7 from the gas 0.56 eV (77%) too low, the 5 splittings on the surface 0.29 eV (31%) too low and the 3 recombinations 0.28 eV (22%) too high. In rev-vdW-DF2, 29 differences between them of over 0.2 eV (0.87 on average) were 58% off, and 86% had the right sign. So rev-vdW-DF2 missed our pass mark (0.2 eV and 25%, with differences under 50% off and 85% right in sign). RPBE met it. Trends between faces are barely tested. No measured case had a halogen, a precursor or a large ligand, or was on Mo or a silicide.", "A random 162 steps were searched again on PET-MAD alone, about three times as hard and from another seed. In rev-vdW-DF2 its top was over 0.1 eV lower (about 14% of a typical barrier) in 24, and that much higher in 11. Only 10 of the lower ones were converged saddles that lead to the products, and those were at most 0.5 eV lower.", "As a test of the program alone, VASP made r²SCAN+rVV10 single points on the same structures for 1099 steps of smaller fragments without spin. Its barriers differed from our DFT code's by a mean 0.004 eV (0.6% of their mean size), and by at most 0.03."], "outcome": "The top is a saddle that was converged on DFT's forces, with a negative curvature along its mode. DFT relaxations from its two sides gave the structures before and after it. Those could stop at 0.05 eV/Å, so either may be a shelf and no true minimum.", "top_above_the_reactants_eV": {"rev-vdW-DF2": 0.35, "r²SCAN+rVV10": 0.36, "optB88-vdW": 0.39, "RPBE": 0.38, "range": "0.04 eV, 11% of their mean size (0.04 eV without RPBE)"}, "reaction_energy_eV": {"rev-vdW-DF2": -0.27, "r²SCAN+rVV10": -0.3, "optB88-vdW": -0.18, "RPBE": -0.19, "range": "0.12 eV, 51% of their mean size (0.12 eV without RPBE)", "signs": "agree"}, "rates": {"about": "By transition-state theory, at kT/h over the highest in free energy of the top and the two sides, with no tunnelling, diffusion or count of equivalent paths. Where two fragments meet, a constant is per site, and is to be multiplied by both coverages. The adsorbate's atoms vibrate harmonically on a rigid slab, with imaginary modes and those under 50 cm⁻¹ raised to that, which understates the entropy of what is loosely bound.", "°C": [200, 300, 400], "forward": {"rev-vdW-DF2_zero_point_change_to_the_top_eV": -0.13, "rev-vdW-DF2_prefactor_over_the_top_at_300_°C_per_s": "7.3e+12", "log10_rate_constant_per_s": {"rev-vdW-DF2": [10.5, 11.0, 11.3], "r²SCAN+rVV10": [10.3, 10.8, 11.2], "optB88-vdW": [10.0, 10.5, 10.9], "RPBE": [10.1, 10.6, 11.0], "range": [0.5, 0.5, 0.4], "range_without_RPBE": [0.5, 0.5, 0.4]}}, "backward": {"rev-vdW-DF2_zero_point_change_to_the_top_eV": 0.03, "rev-vdW-DF2_prefactor_over_the_top_at_300_°C_per_s": "9.2e+12", "log10_rate_constant_per_s": {"rev-vdW-DF2": [6.0, 7.3, 8.1], "r²SCAN+rVV10": [5.5, 6.8, 7.8], "optB88-vdW": [6.4, 7.6, 8.4], "RPBE": [6.5, 7.6, 8.5], "range": [1.0, 0.8, 0.7], "range_without_RPBE": [0.9, 0.8, 0.6]}}}, "in_rev-vdW-DF2": {"apart": {"CH2CH2OH*": "C to 2 Ru; H to 1 Ru; O to 1 Ru", "CHCH2OH*": "C to 3 Ru; H to 1 Ru; O to 1 Ru", "H*": "H to 3 Ru"}, "along_the_path": {"before": {"eV_against_the_top_on_the_structures_mesh": -0.35, "parting_C1–H2_Å": 1.16, "bonded": "C to 2 Ru; H to 1 Ru; O to 1 Ru"}, "top": {"eV_against_the_top_on_the_structures_mesh": 0.0, "parting_C1–H2_Å": 1.63, "bonded": "C to 2 Ru; H to 1 Ru; O to 1 Ru"}, "after": {"eV_against_the_top_on_the_structures_mesh": -0.57, "parting_C1–H2_Å": 2.83, "bonded": "C to 2 Ru; H to 3 Ru; O to 1 Ru"}}, "at_the_top": {"bonds_to_the_slab_Å": {"C1–Ru(s)": [2.12, 2.15], "H2–Ru(s)": [1.66], "O7–Ru(s)": [2.23]}, "own_bonds_Å": {"C1–H3": 1.11, "C1–C4": 1.51, "C4–H5": 1.1, "C4–H6": 1.1, "C4–O7": 1.46, "O7–H8": 0.98}, "bader_charge_e": -0.34, "bader_charges_e": {"C1": -0.31, "H2": -0.07, "H3": 0.01, "C4": 0.45, "H5": 0.05, "H6": 0.02, "O7": -1.04, "H8": 0.56}, "work_function_eV": {"clean": 5.3, "with_it": 4.5}, "d_band_centre_of_the_bonded_atoms_when_clean_eV": -1.46, "largest_move_of_a_slab_atom_Å": 0.1, "wavenumbers_cm-1": "808i 108 116 158 267 294 406 468 483 596 863 873 941 987 1133 1169 1286 1319 1414 1851 2833 2916 2980 3516", "structure_Å": "C1 0.00 0.00 1.73; H2 1.62 -0.13 1.71; H3 -0.09 -0.98 2.26; C4 -0.13 1.08 2.78; H5 -1.16 1.09 3.18; H6 0.57 0.94 3.62; O7 0.09 2.42 2.25; H8 1.03 2.66 2.38; Ru(s) 1.39 0.16 0.09; Ru(s) -1.29 0.18 0.05; Ru(s) 0.01 2.57 0.02"}}, "run_times": ["a search for a fragment's poses with the learned potential PET-MAD (72 atoms): 469 s on 16 vCPUs (AMD EPYC).", "a search for a step's saddles with the learned potential PET-MAD (72 atoms): 435 s on 16 vCPUs (AMD EPYC).", "rev-vdW-DF2 search for a saddle and its ends in our DFT code, with the learned potential PET-MAD choosing the steps (72 atoms): 611 s on 16 vCPUs (AMD EPYC).", "rev-vdW-DF2 relaxation of a slab in our DFT code (64 atoms): 29 s on 16 vCPUs (AMD EPYC).", "rev-vdW-DF2 single point on a slab in our DFT code, with a search for lower electronic states, 3 runs (64 to 72 atoms): 18 to 378 s each on 16 vCPUs (AMD EPYC).", "r²SCAN+rVV10 single point on a slab in our DFT code, with a search for lower electronic states, 2 runs (64 to 72 atoms): 115 to 201 s each on 16 vCPUs (AMD EPYC).", "optB88-vdW single point on a slab in our DFT code, with a search for lower electronic states, 2 runs (64 to 72 atoms): 35 to 79 s each on 16 vCPUs (AMD EPYC).", "RPBE single point on a slab in our DFT code, with a search for lower electronic states, 2 runs (64 to 72 atoms): 31 to 51 s each on 16 vCPUs (AMD EPYC).", "searches for saddles and their ends with a learned potential, and not DFT (72 atoms): 9 s on one shared H100.", "rev-vdW-DF2 force constants of an adsorbate by finite differences in our DFT code, 2 runs (72 atoms): 440 to 511 s each on 16 vCPUs (AMD EPYC)."]}